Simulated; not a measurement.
{"formula": "Sb2Te3", "space_group": "R-3m", "property": "relaxed structure and ground state", "method": {"name": "OFR2", "program": "VASP 6.6.1", "in_general": "The crystal is relaxed with density functional theory in VASP, a plane-wave PAW code, using OFR2, a meta-GGA functional that takes the density's Laplacian in place of the orbitals' kinetic energy, with spin. DFT starts from a learned potential's guess (PET-MAD or PET-OMat) where that lies near the starting structure, and from the starting structure too where the guess goes far. A few collinear magnetic orders are tried wherever a moment survives, and the relaxation keeps the starting symmetry unless such an order lowers it. All this is at 0 K, for perfectly ordered crystals, without zero-point energy, spin–orbit coupling, a Hubbard U or long-range dispersion forces. VASP gives the energies, forces and stresses, and our own optimiser moves the atoms and the cell, with the stress corrected for the finite cutoff. In our tests 14 of 17 magnets with up to four atoms gave a result, for 4 to 38 core-hours each, and most larger ones hadn't after three hours on 16 CPUs. Its stress missed its energy's slope by enough to move the volumes of elemental H, Mn and Fe by 4 to 5%, and its forces on Zr were noisy by up to 0.08 eV/Å. Two elements that it doesn't take here converged in it to energies that seem too low by over 0.1 eV per atom, and a compound could do the same.", "caveats": ["Spin–orbit coupling, which is left out, may narrow or close this gap. In our tests on 257 tellurides, pooled over methods from PBE and r²SCAN to hybrids and G₀W₀, it took 0.2 eV off the gap in the median, and up to 0.6.", "In our tests this functional took one or more elements, which it isn't run on, to energies that seem too low by over 0.1 eV per atom. A compound could do the same."]}, "values": {"volume_Å3_per_atom": 32.93, "density_g_per_cm3": 6.32, "formation_energy_eV_per_atom": -0.114, "band_gap_eV": 0.34, "least_direct_gap_eV": 0.34, "magnetic_order": "none"}, "structure": {"cell": {"a": 4.264, "c": 31.374}, "sites": [["Sb", "6c", 0, 0, 0.396], ["Te", "3a", 0, 0, 0], ["Te", "6c", 0, 0, 0.2168]], "relaxed_in": "OFR2", "starting_structure": "a measured one from the Crystallography Open Database", "before_relaxation": {"space_group": "R-3m", "cell": {"a": 4.264, "c": 30.458}, "sites": [["Sb", "6c", 0, 0, 0.3988], ["Te", "3a", 0, 0, 0], ["Te", "6c", 0, 0, 0.2128]]}}, "measured": ["Measured at 302 K: a = 4.264 Å and c = 30.458 Å (Anderson and Krause, Acta Crystallographica B, 1974; COD 9007590). The relaxed volume is 3.0% larger. In the measured cell, the relaxed fractional coordinates put every atom within 0.13 Å of its measured place."], "notes_on_the_results": {"notes": ["Relaxed Sb₂Te₃: space group R-3m, 5 atoms in the primitive cell, 32.93 Å³ per atom, 6.32 g/cm³", "Neighbours: Sb has 6 Te (3 at 2.99 and 3 at 3.15 Å) [SbTe₆ octahedron, angles 85 to 92°]. Te1 has 6 Sb at 3.15 Å. Te2 has 3 Sb at 2.99 Å.", "The strongest bonds, judged by their lengths, form layers, and the shortest contact between those is Te–Te at 4.00 Å.", "DFT ends in this structure both from the starting structure and from a learned potential's guess.", "Formation energy: −0.114 eV per atom, from rhombohedral Sb (space group R-3m) and trigonal Te (space group P3_121).", "Magnetism: no moments survive from a start with parallel spins.", "Band gap (OFR2): 0.34 eV, direct, at Γ. Spin–orbit coupling, which is left out, may narrow or close this gap. In our tests on 257 tellurides, pooled over methods from PBE and r²SCAN to hybrids and G₀W₀, it took 0.2 eV off the gap in the median, and up to 0.6."]}, "run_times": {"this_calculation": ["VASP, OFR2 single point, 2 runs (5 atoms, 49 k-points, spin-polarised, light settings): 67 s each on 4 vCPUs (AMD EPYC).", "The learned potential PET-OMat, finite-difference Hessian to precondition DFT's relaxation, 5 runs (5 atoms): 9 to 11 s each on 4 vCPUs (AMD EPYC), summing to 49 s.", "VASP, OFR2 relaxation, 2 runs (5 atoms): 3.6 min (49 k-points, 3 steps) and 20 min (64 k-points, 5 steps) on 4 vCPUs (AMD EPYC).", "VASP, OFR2 relaxation, 3 runs (5 atoms): from 6.0 min (121 k-points, 5 steps) to 11 min (121 k-points, 6 steps) on 16 vCPUs (AMD EPYC), summing to 23 min.", "VASP, OFR2 single point with band energies (5 atoms, 121 k-points, bands at 117 k-points): 4.3 min on 4 vCPUs (AMD EPYC).", "Together these used 8.4 vCPU-hours."]}}